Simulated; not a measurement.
{"formula": "SrCe2Se2F4", "space_group": "I4/mmm", "property": "orbital make-up of the electronic states", "method": {"name": "r²SCAN, with Löwdin's projections of the states", "program": "our DFT code", "known_error": "In our tests on 61 crystals, our DFT code and VASP agreed within 0.05 eV on a centre and 1 point on a share nine times in ten, but another choice of orbitals often changes a share by 10 to 60% of itself, and typically moves a centre by 0.1 eV, or by 0.3 for an early metal's d and 0.7 for a metal's p."}, "notes": ["Our DFT code projects the states on free atoms' orbitals, made orthogonal by Löwdin's method, and our own script averages over energy, so counts and shares are approximate.", "A shell's centre is the mean energy of the middle 80% of its filled states, over all its element's atoms, and its marks are the means around their 10% and 90% points. Its count includes its share of the bonds, so a formally empty shell has one too.", "What a shell has below the lowest energy that is counted, as in the 2s bands of N, O and F, is left out, so its count can be short.", "Energies are from the valence-band top, and states are counted down to −12 eV. A shell may have gaps between its marks, so its centre is a mean and needn't be a level. Weight in a distant band can pull a mark far out, and the centre too.", "The shares of the highest filled and the lowest empty state are means over any states that are degenerate with them. Those within 0.3 eV can differ, since a flatter band nearby can outweigh that state.", "The rest of the states lies in shells that aren't named, such as most elements' outer s, or in no orbital, as between the atoms. Most metals' empty p shells aren't projected on, so their neighbours' counts and shares take in part of that weight.", "The empty d shell of Sr is projected on for the shares, and not for the counts.", "The d shells of Sr and Ce are wide enough to take in part of the neighbours' states, so their weight in the filled states can be too high.", "These states are calculated without spin–orbit coupling, which would split Ce 4f and Se 4p.", "The remaining notes are on the crystal's structure and ground state.", "r²SCAN leaves the 4f electron of trivalent Ce at the Fermi level, which can make an insulator a metal. A partly filled 4f shell has several states in r²SCAN, and a calculation can end in one that is up to 0.1 eV per atom above the lowest.", "Beside the open 4f shell of trivalent Ce, Eu or Yb, the gap in r²SCAN usually opens at the 4f levels, and was 4 to 8 times too narrow in our tests on five oxides.", "r²SCAN can choose the wrong magnetic order, or give one to a crystal that really has none."], "caution": "The crystal's structure or ground state is in some doubt; see the notes after the results.", "values": {"filled_shells": {"Ce 5d": {"electrons_per_atom": 1.3, "centre_eV": -3.74, "lower_mark_eV": -6.9, "upper_mark_eV": -1.8}, "Ce 4f": {"electrons_per_atom": 1.2, "centre_eV": -0.33, "lower_mark_eV": -2.5, "upper_mark_eV": -0.1}, "Se 4p": {"electrons_per_atom": 4.6, "centre_eV": -2.52, "lower_mark_eV": -3.7, "upper_mark_eV": -1.5}, "F 2p": {"electrons_per_atom": 5.6, "centre_eV": -6.4, "lower_mark_eV": -7.0, "upper_mark_eV": -5.8}}, "shares_within_0.3_eV_of_the_valence_band_top_percent": {"Ce 4f": 98, "Se 4p": 1, "Ce 5d": 1}, "shares_within_0.3_eV_of_the_conduction_band_bottom_percent": {"Ce 4f": 96, "Ce 5d": 2, "Se 4p": 1}, "shares_of_the_highest_filled_state_percent": {"Ce 4f": 95, "Se 4p": 4, "F 2p": 1}, "shares_of_the_lowest_empty_state_percent": {"Ce 5d": 61, "Ce 4f": 30, "F 2p": 2, "Sr 4d": 1, "the rest": 6}}, "structure": {"cell": {"a": 4.091, "c": 20.175}, "sites": [["Sr", "2a", 0, 0, 0], ["Ce", "4e", 0, 0, 0.3501], ["Se", "4e", 0, 0, 0.1969], ["F", "8g", 0, 0.5, 0.0706]], "relaxed_in": "r²SCAN", "starting_structure": "a calculated one, made by putting other elements into a structure from the Materials Project or the Crystallography Open Database and relaxing it with the learned potential PET-OMat"}, "ground_state": {"method": "r²SCAN", "program": "our DFT code", "energy_above_hull_meV_per_atom": 12, "magnetic_order": "antiferromagnetic", "kind_of_order_is_decided_in_this_method": false}, "notes_on_the_results": {"notes": ["The remaining notes are on the crystal's structure and ground state.", "The magnetic order is undecided, since the lowest states are too close to rank with confidence.", "The gap depends on the order: in r²SCAN and on the same k-points, another state, with a net moment of 2.0 μB per formula unit, has a gap that is 0.10 eV narrower."]}, "run_times": {"this_property": ["Our DFT code, r²SCAN single point with density of states, 2 runs (18 atoms, 180 k-points, 10×10×10 k-mesh for the density of states, spin-polarised): 7.4 min each on 16 vCPUs (Intel Xeon).", "Of these, the runs added for the analysis of the shells (methods run: r²SCAN) used 2.0 vCPU-hours.", "Of these, the runs added for the analysis of the band edges (methods run: r²SCAN) used 2.0 vCPU-hours.", "A calculation may also rest on runs that weren't added for it."]}}